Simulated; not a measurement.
{"formula": "BaAuAlGe2", "space_group": "I4mm", "property": "Mössbauer parameters", "of": {"nucleus": "197Au"}, "method": {"name": "r²SCAN", "program": "dft", "known_error": "Those of linear gold(I) were 11 to 38% too small, and those of square-planar gold(III) up to 1.9 mm/s off, most of all where the measured one is near zero."}, "notes": ["Spin–orbit coupling is left out, which can move the gradients at and beside Au. In our tests it moved some heavy elements' by next to nothing, and Bi's in Bi₂Se₃ by over half.", "The line was fitted to shifts from −1.47 to +2.45 mm/s, so one outside that range may be further off."], "values": {"sites": {"Au": {"isomer_shift_mm_per_s": null, "quadrupole_splitting_mm_per_s": -0.77, "Vzz_1e21_V_per_m2": -7.25, "asymmetry": 0, "Vzz_axis": "along c (towards a neighbouring Al)"}}}, "structure": {"cell": {"a": 4.662, "c": 10.445}, "sites": [["Ba", "2a", 0, 0, 0], ["Au", "2a", 0, 0, 0.3758], ["Al", "2a", 0, 0, 0.6232], ["Ge", "4b", 0, 0.5, 0.2502]], "relaxed_in": "r²SCAN", "starting_structure": "a calculated one from the Open Quantum Materials Database"}, "ground_state": {"method": "r²SCAN", "program": "dft", "energy_above_hull_meV_per_atom": 79, "magnetic_order": "none"}, "notes_on_the_results": {"notes": ["The parameters are for atoms at rest. Velocities are for the γ ray of 77.3 keV. The splitting has the sign of eQVzz, for the ground level's tabulated quadrupole moment Q of +547 mb (Stone, IAEA, INDC(NDS)-0833, 2021).", "At Au the isomer shift comes out as +3.66 mm/s.", "At Au, a coarser mesh of k-points changes the quadrupole splitting by 0.05 mm/s.", "By Löwdin's projections in the DFT code, Au's d orbitals hold 9.54 electrons, and dxy + dx²−y² − (dxz + dyz)/2 − dz² is −0.02, with z along the axis of Vzz. These counts move charge from anions to cations, so they compare only between sites with like neighbours, and to about 0.03 electron. A positive imbalance makes Vzz more positive, but uneven p orbitals, which aren't counted, often outweigh it.", "The isomer shift is against a source in Pt, from the density at the nucleus by a straight line that is fitted to the measured shifts of 12 sites. It misses those by nearly a fifth of their range, so the shift isn't given as a value."]}, "run_times": {"this_property": ["r²SCAN single point with electric field gradients (5 atoms, 3,888 k-points): 33 s on 4 vCPUs (Intel Xeon).", "r²SCAN single point with electric field gradients on a coarser k-mesh as a check (5 atoms, 1,600 k-points): 28 s on 4 vCPUs (Intel Xeon).", "r²SCAN single point (5 atoms, 864 k-points): 23 s on 4 vCPUs (AMD EPYC).", "Together these used 5.6 vCPU-minutes."]}}